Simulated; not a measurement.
{"formula": "Sc2RuAl3", "space_group": "R-3m", "property": "plasma frequency and Fermi velocity", "method": {"name": "r²SCAN", "program": "The DFT code and BoltzTraP2 26.3.1", "known_error": "In our tests on 28 metals, its plasma frequencies missed the measured ones by 13% in the median and were mostly too high, most of all in the magnets Fe and FeSn, at 1.7 and 2.6 times the measured."}, "notes": ["BoltzTraP2 interpolated the bands from 580 irreducible k-points. The sums over the Fermi surface are at 300 K, without spin–orbit coupling. The plasma frequency is Drude's, unscreened. All electrons are taken to have one mean free path λ, which isn't calculated. Correlations that make electrons heavier are left out."], "caution": "The crystal's structure or ground state is in some doubt; see the notes after the results.", "structure": {"cell": {"a": 5.277, "c": 12.775}, "sites": [["Sc", "6c", 0, 0, 0.3722], ["Ru", "3a", 0, 0, 0], ["Al", "9d", 0.5, 0, 0.5]], "relaxed_in": "r²SCAN", "starting_structure": "a calculated one from the Alexandria database"}, "values": {"plasma_frequency_eV": 4.14, "rms_fermi_velocity_1e5_m_per_s": 4.24, "resistivity_times_mean_free_path_1e-16_ohm_m2": 12.8, "lowest_plasma_frequency_eV": 4.07, "highest_plasma_frequency_eV": 4.27, "resistivity_times_mean_free_path_along_best_axis_1e-16_ohm_m2": 11.7, "resistivity_times_mean_free_path_along_worst_axis_1e-16_ohm_m2": 13.4}, "ground_state": {"method": "r²SCAN", "program": "dft", "energy_above_hull_meV_per_atom": 35, "magnetic_order": "none"}, "notes_on_the_results": {"notes": ["The plasma frequency is 4.07 eV in the ab plane and 4.27 along c, with a root mean square of 4.14. On their own k-mesh, these sums have 0.62 states per eV and atom at the Fermi level.", "The resistivity times λ is 13.4 × 10⁻¹⁶ Ω m² in the ab plane and 11.7 along c, with a harmonic mean of 12.8.", "The remaining notes are on the crystal's structure and ground state.", "The crystal lies 35 meV per atom above another structure of this formula, one from the Materials Project in space group P6_3/mmc."]}, "run_times": {"this_property": ["r²SCAN single point with band energies, 4 runs (6 atoms, 432 k-points): from 14 s (bands at 85 k-points) to 20 s (bands at 320 k-points) on 4 vCPUs (Intel Xeon), summing to 65 s.", "r²SCAN single point with band energies (6 atoms, 432 k-points, bands at 580 k-points): 4 s on 16 vCPUs (AMD EPYC).", "BoltzTraP2, band interpolation and Boltzmann transport, 3 runs (6 atoms, 5 bands): from 5 s (85 irreducible k-points) to 7 s (580 irreducible k-points) on 4 vCPUs (AMD EPYC), summing to 19 s.", "Together these used 6.7 vCPU-minutes."]}}